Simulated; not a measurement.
{"formula": "Bi2W2O9", "space_group": "Pbcn", "property": "surface energy and band edges", "of": {"face": "(0 1 0)", "termination": "half a plane of O, with O (out of 3 O) at 1.20 Å, half a plane of W at 1.50 Å, 2 Bi at 1.64 Å, 2 O (out of 3 O) at 1.90 Å, 4 O at 2.69 Å, 2 O at 2.82 Å, 2 O at 2.95 Å, half a plane of O at 3.11 Å and 3 O at 3.89 Å beneath it as cut"}, "method": {"name": "r²SCAN on a slab", "program": "dft"}, "notes": ["The cut isn't flat, but goes round some atoms.", "The cut breaks 6.1 Bi–O (2.26 to 2.52 Å) and 6.1 W–O (2.15 Å) bonds per nm², besides 6.1 Bi–O (3.00 Å) contacts, for the two new faces together.", "The slab is bare and stoichiometric. A learned potential (PET-OMat) chose its cut and starting positions, from which r²SCAN relaxed it, with its middle held.", "The values leave out spin–orbit coupling."], "caution": "Some of these results are doubtful; see the notes after them.", "structure": {"cell": {"a": 23.836, "b": 5.436, "c": 5.458}, "sites": [["Bi", "8d", 0.1963, 0.2282, 0.1342], ["W", "8d", 0.0764, 0.2543, 0.6666], ["O", "4c", 0, 0.6911, 0.25], ["O", "8d", 0.0655, 0.0424, 0.4254], ["O", "8d", 0.0879, 0.4694, 0.9937], ["O", "8d", 0.1515, 0.1809, 0.7268], ["O", "8d", 0.2498, 0.012, 0.4141]], "relaxed_in": "r²SCAN", "starting_structure": "a measured one from the Crystallography Open Database", "slab": {"atoms": 156, "thickness_A": 16.3, "surface_cell": {"a": 5.46, "b": 23.84, "gamma": 90.0}}}, "values": {"surface_energy_J_per_m2": null, "ionisation_energy_eV": null, "electron_affinity_eV": null}, "ground_state": {"method": "r²SCAN", "program": "dft", "energy_above_hull_meV_per_atom": 0, "magnetic_order": "none"}, "notes_on_the_results": {"notes": ["More than 3.5 Å below the face, neighbouring atoms move 0.5 Å against each other as the slab relaxes, so it may no longer be a piece of this crystal. So its figures are unreliable, and none is given as a value.", "The remaining notes are on the crystal's structure and ground state.", "The crystal's relaxation began in space group Pna2_1 with 52 atoms in the primitive cell, and ended within 0.03 Å of the higher symmetry of space group Pbcn.", "Without spin–orbit coupling, a wide gap in r²SCAN of an oxide of Bi is typically within about 10% of the measured edge of absorption."], "on_the_method": {"known_error": "None applies, since it gives no value."}}, "run_times": {"this_property": ["The learned potential PET-OMat, first guess at the structure, which DFT may not use (52 atoms): 21 s on 4 vCPUs (AMD EPYC).", "The learned potential PET-OMat, screening and relaxations of candidate slabs, 4 runs: from 5.6 min (at most 128 atoms, 1 face) to 25 min (at most 200 atoms, 9 faces) on 16 vCPUs, summing to 48 min.", "r²SCAN relaxation in a fixed cell, 8 runs (cell with vacuum): from 86 s (104 atoms, 3 k-points, 12 steps) to 8.4 min (156 atoms, 3 k-points, 13 steps) on 16 vCPUs, summing to 25 min.", "r²SCAN single point, 11 runs: from 17 s (52 atoms, 9 k-points, cell with vacuum) to 94 s (156 atoms, 4 k-points, cell with vacuum) on 16 vCPUs (AMD EPYC), summing to 11 min.", "r²SCAN single point, 2 runs (52 atoms, 20 k-points): 48 to 49 s each on 4 vCPUs (AMD EPYC).", "r²SCAN single point with band energies, 4 runs: from 17 s (52 atoms, 18 k-points, bands at 1 k-point) to 4.4 min (104 atoms, 16 k-points, bands at 38 k-points, cell with vacuum) on 16 vCPUs (AMD EPYC), summing to 13 min.", "HSE06 single point with band energies (52 atoms, 18 k-points, bands at 4 k-points): 2.1 min on 32 vCPUs (AMD EPYC).", "HSE06 single point, 2 runs (cell with vacuum): 94 s (52 atoms, 9 k-points) and 5.0 min (104 atoms, 3 k-points) on 16 vCPUs (AMD EPYC).", "Together these used 29 vCPU-hours.", "These runs were for 5 cuts of its faces together."]}}